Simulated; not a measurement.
{"series": "The residual resistivity of amorphous Ru–O", "what_changes": "the share of O", "about": "These values are gathered from the members' own records, and the series may have further members that aren't given here. A pair of members is compared in the methods that have both. The methods disagree on it if two put it in opposite orders, each by more than any stated margin, and it's otherwise too close to tell if one is within that margin. Signs are counted likewise. A percentage is null where the mean size is within the margin. Agreement between methods doesn't show that they're right.", "quantities": [{"quantity": "the residual resistivity, in µΩ·cm", "methods_and_checks": ["The Kubo–Greenwood formula on plane-wave DFT in VASP, with our own extrapolation from an added scattering rate η to none, in three glasses of about 140 atoms that a learned potential quenched, with their atoms at rest after relaxations by a learned potential and then PBEsol. The cells' scatter leaves a value unsure by several per cent or more, in all the methods alike, so close members' order is unsure. We haven't tested the size of the glass's cell, or the speed of its quench. This method missed its lab check on glasses. r²SCAN (or PBEsol, for one with moments) was off by a factor of 1.5 on average, where our limit for passing is 1.35, against the measured resistivities of 14 amorphous alloys of transition metals with Si, Al or N. It was too low for 12 of them, and sevenfold too low for the richest in Si. It also put two of Ti with Si in the wrong order, among three pairs that differ only in composition. All were of two elements, only one had N, and none had Cu, Ru, Rh, Ir, B, C, O or two transition metals."], "members": [{"member": "20.0 at.% O", "r²SCAN": 127.0, "PBEsol": 122.0, "LDA": 121.0}, {"member": "35.0 at.% O", "note": "A relaxation stopped early, with forces of up to 0.15 eV/Å and pressures of up to 0.2 GPa.", "r²SCAN": 172.0, "PBEsol": 161.0, "LDA": 160.0}], "agreement": {"margin": 10.0, "all methods": {"on_each_member's_sign": {"agree": 2, "disagree": 0}, "on_each_pair's_order": {"agree": 1, "disagree": 0}}, "PBEsol against r²SCAN": {"on_each_member's_sign": {"agree": 2, "disagree": 0}, "on_each_pair's_order": {"agree": 1, "disagree": 0}, "mean_difference": -8.0, "mean_absolute_difference_as_percent_of_the_mean_size": 5.4, "mean_absolute_difference_in_changes_between_members_as_percent_of_their_mean_size": 13.3}, "LDA against r²SCAN": {"on_each_member's_sign": {"agree": 2, "disagree": 0}, "on_each_pair's_order": {"agree": 1, "disagree": 0}, "mean_difference": -9.0, "mean_absolute_difference_as_percent_of_the_mean_size": 6.0, "mean_absolute_difference_in_changes_between_members_as_percent_of_their_mean_size": 13.3}}}]}